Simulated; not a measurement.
{"formula": "BaScCo4P4", "space_group": "P4/mmm", "property": "plasma frequency and Fermi velocity", "method": {"name": "r²SCAN", "program": "The DFT code and BoltzTraP2 26.3.1", "known_error": "In our tests on 28 metals, its plasma frequencies missed the measured ones by 13% in the median and were mostly too high, most of all in the magnets Fe and FeSn, at 1.7 and 2.6 times the measured."}, "notes": ["BoltzTraP2 interpolated the bands from 315 irreducible k-points. The sums over the Fermi surface are at 300 K, without spin–orbit coupling. The plasma frequency is Drude's, unscreened. All electrons are taken to have one mean free path λ, which isn't calculated. Correlations that make electrons heavier are left out.", "These are the figures of the magnetic order that is given, and can change much with that order.", "The remaining notes are on the crystal's structure and ground state.", "r²SCAN puts the magnetic metals Cr, Fe and Co too low in energy beside many of their compounds, so one that has been made can seem unstable, most of all where that element is among its competing phases.", "r²SCAN can give a metal moments that are too large, or that the real one lacks, and can choose the wrong order."], "caution": "The crystal's structure or ground state is in some doubt; see the notes after the results.", "values": {"plasma_frequency_eV": 3.61, "rms_fermi_velocity_1e5_m_per_s": 4.21, "resistivity_times_mean_free_path_1e-16_ohm_m2": 16.7, "lowest_plasma_frequency_eV": 2.14, "highest_plasma_frequency_eV": 4.15, "resistivity_times_mean_free_path_along_best_axis_1e-16_ohm_m2": 12.8, "resistivity_times_mean_free_path_along_worst_axis_1e-16_ohm_m2": 44.0, "spin_polarisation_of_current_percent": 18}, "structure": {"cell": {"a": 3.761, "c": 10.761}, "sites": [["Ba", "1a", 0, 0, 0], ["Sc", "1d", 0.5, 0.5, 0.5], ["Co", "4i", 0, 0.5, 0.2914], ["P", "2g", 0, 0, 0.3935], ["P", "2h", 0.5, 0.5, 0.1835]], "relaxed_in": "r²SCAN", "starting_structure": "a calculated one, made by putting other elements into a structure from the Materials Project or the Crystallography Open Database and relaxing it with the learned potential PET-OMat"}, "ground_state": {"method": "r²SCAN", "program": "dft", "energy_above_hull_meV_per_atom": 22, "magnetic_order": "ferromagnetic", "kind_of_order_is_decided_in_this_method": false}, "notes_on_the_results": {"notes": ["The plasma frequency is 4.15 eV in the ab plane and 2.14 along c, with a root mean square of 3.61.", "The resistivity times λ is 12.8 × 10⁻¹⁶ Ω m² in the ab plane and 44.0 along c, with a harmonic mean of 16.7.", "The mean plasma frequency is 2.77 eV for the majority spin and 2.31 eV for the minority spin, which add in squares. In these sums the two spins have 0.21 and 0.21 states per eV and atom, with root-mean-square velocities of 4.57 and 3.82 × 10⁵ m/s. With one relaxation time, the current's spin polarisation is 18%, in favour of the majority spin.", "The remaining notes are on the crystal's structure and ground state.", "The magnetic order is undecided, since the lowest states are too close to rank with confidence."]}, "run_times": {"this_property": ["r²SCAN single point with band energies, 5 runs (10 atoms, 800 k-points, spin-polarised): from 18 s (bands at 56 k-points) to 32 s (bands at 320 k-points) on 16 vCPUs (AMD EPYC), summing to 2.0 min.", "BoltzTraP2, band interpolation and Boltzmann transport, 3 runs (10 atoms): from 5 s (11 bands, 56 irreducible k-points) to 5 s (12 bands, 315 irreducible k-points) on 4 vCPUs (AMD EPYC), summing to 15 s.", "Together these used 34 vCPU-minutes."]}}